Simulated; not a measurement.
{"title": "The residual resistivity of TaN (rock salt) with C on sites of N, 5.8 for each 100 of all its sites, which is 12% of its N sites: a null result", "composition, at.%": {"Ta": 50.0, "N": 44.2, "C": 5.8}, "the perfect crystal": "TaN (rock salt), Fm-3m (225)", "series": ["The residual resistivity of TaN (rock salt) with C on sites of N", "The residual resistivity of TaN (rock salt) with defects, about 6 for each 100 of all the crystal's sites", "The residual resistivity of nitrides with C on sites of N, about 6 for each 100 of all the crystal's sites"], "method": "The Kubo–Greenwood formula, summed by our own script on the levels and velocities of plane-wave PAW DFT in VASP 6.6.1, in r²SCAN, PBEsol and LDA, all on structures that PBEsol relaxed at 520 eV on 2×2×2 k-points. Each method has one self-consistent run on each cell, on 8 other inequivalent k-points, at 400 eV, with a Gaussian smearing of 0.1 eV and the PBE PAW datasets C, N and Ta. The runs have no spin, and no moments were tried. A periodic cell conducts perfectly by itself, so each one's conductivity, as a mean over directions, was summed with an added scattering rate η of 0.1 to 0.5 eV (a Lorentzian's half width), and fitted to 1/(ρ + aη) + cη. The result is the cells' mean ρ, and the extrapolation is our own. The atoms are at rest, so it leaves out phonons, as well as grain boundaries, surfaces, spin–orbit coupling and localisation beyond the cell.", "structures found by": "Three supercells of different shapes each had 104 Ta and 104 N sites. In each, 12 random N atoms were replaced by C. Each cell was shaken and relaxed on the learned potential PET-MAD, and PBEsol then relaxed its atoms and its cell. The disorder is frozen in, and wasn't annealed. We didn't calculate whether the crystal would hold so much, or would hold it in this form, so a real film may instead have other defects, clusters or a second phase.", "our tests": "We compared about 680 of our results with about 3 defects for each 100 sites, in PBEsol, with the dilute limit by another method and program, which they needn't match exactly. In hosts with ample carriers, about 530 defects with no spin gave a median of 0.99 times that limit, with four fifths between 0.78 and 1.22 times, and all between 0.3 and 2.5. Another 70 weak scatterers, whose limit is under 5 µΩ·cm, gave 0.8 to 2.3 times, and 34 that were run with spin 0.2 to 1.9. In semimetals and other hosts with few carriers, 46 gave 0.1 to 3.3 times. That leaves out the cases that we call unresolved and ten whose guests lay in another place, and no larger amount was compared. The functionals share these errors, so their spread is no bound on them.", "lab check": "This method narrowly passed its lab check on crystals. r²SCAN (or PBEsol, for three with moments) was off by a factor of 1.32 on average, where our limit for passing is 1.35, against the measured residual resistivities of 21 crystals with 2 to 26% of vacancies or solutes. It gave 0.6 to 1.3 times the measured value, but 3.5 times for one nitride whose perfect crystal is unstable. It put in the right order all ten pairs that differ only in amount, and whose measured values differ by over 20%. None had interstitials or exchanged atoms, and none was of NiAl, TiN, Ru, Mo, Rh or Ir.", "doubts": ["Some of these results are doubtful; see the notes after them."], "results": {"r²SCAN": {"the residual resistivity, in µΩ·cm": null, "what the fit gave, which isn't to be taken as the resistivity, µΩ·cm": 19.3, "the same for the perfect crystal, which should give zero, µΩ·cm": 15.5, "states at the Fermi level, per eV and atom": 0.31, "the perfect crystal's states there": 0.33}, "PBEsol": {"the residual resistivity, in µΩ·cm": null, "what the fit gave, which isn't to be taken as the resistivity, µΩ·cm": 16.6, "the same for the perfect crystal, which should give zero, µΩ·cm": 13.6, "states at the Fermi level, per eV and atom": 0.32, "the perfect crystal's states there": 0.34}, "LDA": {"the residual resistivity, in µΩ·cm": null, "what the fit gave, which isn't to be taken as the resistivity, µΩ·cm": 16.6, "the same for the perfect crystal, which should give zero, µΩ·cm": 13.5, "states at the Fermi level, per eV and atom": 0.32, "the perfect crystal's states there": 0.34}}, "each element's rough share of the states at the Fermi level within the atoms' spheres, in r²SCAN, %": {"Ta": 87, "N": 12, "C": 1}, "the relaxed cells, in PBEsol": {"density, g/cm³": 15.3, "the perfect crystal's density, g/cm³": 15.4, "swelling over the perfect crystal with as many sites, % by volume (unsure by 0.5 points or more)": 0.7, "the largest principal strain of any cell against the perfect crystal, at equal volumes, % (unsure by up to 2 points)": 2.2, "rms move of the atoms from their sites, Å": 0.14, "shortest and typical distance from an atom of the first element to the nearest of the second, Å": {"C–C": [3.01, 3.08], "C–N": [2.92, 2.99], "C–Ta": [2.12, 2.14], "N–N": [2.83, 2.9], "N–Ta": [2.1, 2.18], "Ta–Ta": [2.77, 2.88]}}, "the first cell": {"vectors, Å": [[10.915, 6.543, -0.031], [-6.524, 8.714, -6.64], [-4.393, 6.536, 11.111]], "atoms, Å": [["C", -2.22, 13.02, -4.42], ["C", 2.21, 15.24, -2.23], ["C", -0.01, 13.07, 2.22], ["C", -2.15, 8.71, 4.53], ["C", -4.35, 17.43, 2.33], ["C", -4.38, 13.06, 2.27], ["C", -2.19, 13.08, 4.41], ["C", -2.17, 10.9, 6.67], ["C", 2.15, 13.07, 8.88], ["C", 8.72, 6.55, -0.04], ["C", 0.02, 2.18, -0.04], ["C", 6.55, 10.89, -2.35], ["N", -2.23, 4.38, 0.13], ["N", -4.35, 10.94, -4.29], ["N", 6.59, 6.63, 2.1], ["N", 8.69, 8.74, 2.06], ["N", 0.0, 4.34, 2.05], ["N", 2.24, 10.84, -2.38], ["N", 4.4, 13.11, -2.35], ["N", -4.34, 8.69, -2.35], ["N", -0.03, 6.53, 0.14], ["N", 2.1, 8.79, 0.14], ["N", 4.35, 10.84, 0.13], ["N", -4.39, 6.56, 0.14], ["N", 2.24, 6.62, 2.06], ["N", 4.35, 8.67, 2.04], ["N", 6.62, 10.93, 2.06], ["N", -2.14, 6.55, 2.09], ["N", -4.41, 13.03, -2.15], ["N", 4.33, 6.56, 4.52], ["N", 6.48, 8.69, 4.56], ["N", -2.24, 4.36, 4.6], ["N", -2.1, 10.87, -2.34], ["N", -0.01, 13.08, -2.21], ["N", -6.52, 10.92, -2.22], ["N", -2.24, 8.73, 0.15], ["N", 0.0, 10.85, 0.15], ["N", 2.16, 13.15, 0.12], ["N", 4.42, 15.13, 0.15], ["N", -4.37, 10.93, 0.14], ["N", -0.01, 8.68, 2.11], ["N", 2.29, 10.92, 2.06], ["N", 4.39, 13.01, 2.13], ["N", -4.36, 8.69, 2.12], ["N", -0.05, 6.54, 4.59], ["N", 2.16, 8.67, 4.57], ["N", 4.34, 10.97, 4.56], ["N", -4.42, 6.48, 4.61], ["N", -4.29, 15.28, -0.12], ["N", 4.39, 8.72, 6.5], ["N", 6.6, 10.85, 6.49], ["N", -2.13, 6.55, 6.53], ["N", -2.21, 13.1, -0.03], ["N", 0.09, 15.22, -0.14], ["N", 2.19, 17.52, -0.16], ["N", -6.53, 12.98, -0.15], ["N", -2.13, 10.87, 2.16], ["N", 2.2, 15.25, 2.24], ["N", -6.59, 10.87, 2.28], ["N", 0.0, 10.92, 4.58], ["N", 2.14, 12.98, 4.54], ["N", 4.47, 15.4, 4.47], ["N", -4.43, 10.84, 4.48], ["N", 0.03, 8.65, 6.57], ["N", 2.21, 10.91, 6.56], ["N", 4.44, 13.04, 6.59], ["N", -4.43, 8.67, 6.61], ["N", -6.6, 15.28, 2.37], ["N", 4.35, 10.9, 9.0], ["N", -4.44, 6.56, 9.03], ["N", -2.2, 15.26, 2.35], ["N", -0.05, 17.47, 2.37], ["N", -8.74, 13.05, 2.39], ["N", 0.08, 15.31, 4.31], ["N", 2.13, 17.35, 4.3], ["N", -6.52, 13.17, 4.3], ["N", 0.02, 13.09, 6.67], ["N", 2.03, 15.27, 6.66], ["N", -6.54, 10.86, 6.77], ["N", -2.11, 8.67, 8.99], ["N", -0.09, 10.93, 8.99], ["N", 4.4, 15.29, 8.77], ["N", -0.08, 4.41, -2.33], ["N", -6.57, 17.45, 4.32], ["N", 6.61, 4.34, -0.02], ["N", -4.32, 15.23, 4.35], ["N", -2.21, 17.45, 4.32], ["N", 0.08, 19.62, 4.3], ["N", -8.71, 15.19, 4.33], ["N", -4.41, 13.11, 6.74], ["N", -2.32, 15.23, 6.82], ["N", 4.39, 10.94, -4.32], ["N", -4.41, 6.57, -4.32], ["N", 2.25, 6.48, -2.34], ["N", 4.36, 8.76, -2.39], ["N", -2.12, 6.57, -2.37], ["N", 2.18, 4.38, 0.02], ["N", 4.31, 6.54, 0.04], ["N", 6.5, 8.73, 0.04], ["N", -2.23, 8.67, -4.27], ["N", 0.04, 10.97, -4.32], ["N", 2.13, 13.03, -4.33], ["N", 4.42, 15.25, -4.29], ["N", 0.0, 8.75, -2.35], ["Ta", 6.56, 8.72, -2.21], ["Ta", 4.38, 15.28, -6.55], ["Ta", 2.18, 2.13, 0.11], ["Ta", 4.39, 4.36, 0.08], ["Ta", 6.55, 6.52, -0.09], ["Ta", 8.77, 8.72, -0.13], ["Ta", -0.09, 8.79, -4.56], ["Ta", 2.22, 10.83, -4.57], ["Ta", 4.31, 13.1, -4.57], ["Ta", -2.25, 4.42, -2.1], ["Ta", 0.09, 6.58, -2.13], ["Ta", 2.18, 8.67, -2.1], ["Ta", 4.43, 10.93, -2.12], ["Ta", -0.03, 4.34, -0.14], ["Ta", 2.12, 6.61, -0.15], ["Ta", 4.28, 8.7, -0.17], ["Ta", 6.52, 10.92, -0.15], ["Ta", -0.02, 2.15, 2.15], ["Ta", 2.17, 4.45, 2.26], ["Ta", 4.41, 6.49, 2.29], ["Ta", 6.53, 8.78, 2.31], ["Ta", -4.36, 8.76, -4.56], ["Ta", -2.14, 10.86, -4.55], ["Ta", -0.08, 13.16, -4.41], ["Ta", 2.26, 15.25, -4.46], ["Ta", -4.32, 6.51, -2.11], ["Ta", -2.18, 8.73, -2.07], ["Ta", 0.1, 10.9, -2.09], ["Ta", 2.21, 13.05, -2.11], ["Ta", 4.37, 15.3, -2.07], ["Ta", -2.2, 6.53, -0.13], ["Ta", -0.09, 8.69, -0.12], ["Ta", 2.17, 10.95, -0.15], ["Ta", 4.32, 12.99, -0.13], ["Ta", -2.13, 4.39, 2.36], ["Ta", 0.07, 6.5, 2.35], ["Ta", 2.18, 8.78, 2.33], ["Ta", 4.46, 10.83, 2.34], ["Ta", -0.08, 4.38, 4.28], ["Ta", 2.14, 6.51, 4.3], ["Ta", 4.3, 8.77, 4.29], ["Ta", 6.51, 10.85, 4.29], ["Ta", -4.29, 10.85, -2.06], ["Ta", -2.22, 13.05, -2.29], ["Ta", 0.05, 15.25, -2.34], ["Ta", 2.14, 17.43, -2.35], ["Ta", -4.38, 8.75, -0.12], ["Ta", -2.18, 10.91, -0.09], ["Ta", -0.02, 13.04, 0.06], ["Ta", 2.28, 15.34, -0.03], ["Ta", -4.34, 6.54, 2.37], ["Ta", -2.19, 8.71, 2.35], ["Ta", 0.11, 10.88, 2.36], ["Ta", 2.16, 13.07, 2.32], ["Ta", 4.39, 15.19, 2.34], ["Ta", -2.24, 6.55, 4.33], ["Ta", -0.03, 8.71, 4.35], ["Ta", 2.17, 10.83, 4.3], ["Ta", 4.31, 13.18, 4.37], ["Ta", -2.13, 4.41, 6.8], ["Ta", 0.03, 6.45, 6.78], ["Ta", 2.22, 8.72, 6.77], ["Ta", 4.41, 10.87, 6.77], ["Ta", -6.55, 10.78, 0.01], ["Ta", -4.4, 13.13, 0.1], ["Ta", -2.08, 15.28, 0.12], ["Ta", 0.04, 17.4, 0.14], ["Ta", -4.37, 10.9, 2.33], ["Ta", -2.19, 13.06, 2.24], ["Ta", -0.01, 15.27, 2.09], ["Ta", 2.1, 17.43, 2.08], ["Ta", -4.28, 8.64, 4.38], ["Ta", -2.2, 10.89, 4.47], ["Ta", -0.05, 13.12, 4.4], ["Ta", 2.29, 15.17, 4.44], ["Ta", -4.29, 6.46, 6.82], ["Ta", -2.19, 8.74, 6.7], ["Ta", -0.02, 10.85, 6.79], ["Ta", 2.24, 13.11, 6.74], ["Ta", 4.24, 15.21, 6.59], ["Ta", -2.29, 6.51, 8.77], ["Ta", 0.05, 8.75, 8.77], ["Ta", 2.14, 10.88, 8.81], ["Ta", 4.27, 13.09, 8.88], ["Ta", -6.54, 13.09, 2.1], ["Ta", -4.4, 15.25, 2.14], ["Ta", -2.24, 17.43, 2.11], ["Ta", 0.01, 19.63, 2.09], ["Ta", -6.64, 11.03, 4.55], ["Ta", -4.33, 13.05, 4.44], ["Ta", -2.13, 15.25, 4.57], ["Ta", -0.03, 17.47, 4.57], ["Ta", -4.33, 10.89, 6.63], ["Ta", -2.21, 13.05, 6.58], ["Ta", -0.16, 15.31, 6.53], ["Ta", 2.19, 17.45, 6.57], ["Ta", -4.28, 8.75, 8.87], ["Ta", -2.3, 10.84, 8.86], ["Ta", 0.04, 13.12, 8.89], ["Ta", -8.66, 13.0, 4.58], ["Ta", -6.53, 15.3, 4.58], ["Ta", -4.41, 17.41, 4.52], ["Ta", -2.08, 19.63, 4.57], ["Ta", -6.62, 13.05, 6.54]]}, "notes_on_the_results": {"doubts": ["This method couldn't resolve the resistivity, so none is given. The perfect crystal should give zero, but on average over the functionals it gives over half as much as these cells, as the fit can take low transitions between a crystal's own bands for scattering. A distorted host may truly scatter too.", "Even with no defects, the shaken crystal's atoms ended 0.14 Å (rms) from the sites that another functional gave, so the host is unstable, or its structure depends on the functional. Its own distortion is in these values and in the perfect crystal's.", "In a test in PBEsol, a small cell of this perfect crystal distorted by itself, so part of the value may come from the host's own distortion. "]}, "run_times": ["relaxations with the learned potential PET-MAD, and not DFT, 4 runs (208 atoms): 36 to 127 s each on 4 vCPUs (AMD EPYC, Intel Xeon).", "PBEsol relaxation, in VASP, 8 runs (208 atoms): 1,986 to 4,401 s each on 32 vCPUs (AMD EPYC).", "r²SCAN single point with optical matrix elements, in VASP, 6 runs (208 atoms): 1,016 to 2,090 s each on 32 vCPUs (AMD EPYC).", "PBEsol single point with optical matrix elements, in VASP, 6 runs (208 atoms): 685 to 1,244 s each on 32 vCPUs (AMD EPYC, Intel Xeon).", "LDA single point with optical matrix elements, in VASP, 6 runs (208 atoms): 778 to 1,978 s each on 32 vCPUs (AMD EPYC, Intel Xeon)."]}